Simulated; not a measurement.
{"series": "O₂ molecules in amorphous In–Ga–Zn oxides with In:Ga = 1:2", "what_changes": "Zn's share of the cations, and the rate of cooling where the members' names differ in it", "about": "These values are gathered from the members' own records, and the series may have further members that aren't given here. A pair of members is compared in the methods that have both. The methods disagree on it if two put it in opposite orders, each by more than any stated margin, and it's otherwise too close to tell if one is within that margin. Signs are counted likewise. A percentage is null where the mean size is within the margin. Agreement between methods doesn't show that they're right.", "quantities": [{"quantity": "the mean over sites of the barrier of the lowest hop found at charge 0 (O₂ moves to another place), in eV", "methods_and_checks": ["Plane-wave PAW DFT in our DFT code, in periodic amorphous cells of about 72 metal atoms that a learned potential quenched and r²SCAN relaxed. r²SCAN found the structures, and the hybrids are single points there. DD-PBE0 has 1/ε∞ of exact exchange, and HISS is a double range-separated hybrid. Each site is an O that was chosen beside its cell's widest void. \"HSE06, relaxed\" is no single point, but has each structure converged again in HSE06. At each charge DFT relaxed starting structures about the site. Where a first round of those gave a form of the wanted sort, with an even number of electrons, a learned potential proposed more. The lowest form of that sort was taken, which needn't be the lowest in the cell. Where hops were searched, it then settled, step by step, into any lower minimum that it reaches with its charge kept, either over less than 0.2 eV or, if that minimum is no hop away, by a way no higher than its lowest hop. The film wasn't annealed about it. The two added O stay bonded: as a molecule at 0, a superoxide at −1 and a peroxide at −2. Unlike other even forms, the molecule was relaxed with spin, as a triplet, and has to keep at least 1.4 of its spin of 2 on its own atoms. Two separate added O may lie lower, and so may the charge −4, as two oxide ions. The first starts lay within about 3.5 Å of the chosen O, and were followed wherever they relaxed to. No dispersion correction was added, which would lower a molecule's energy in the film. Its turning and rattling are treated as harmonic vibrations, which is crude in a wide void. A hop moves the defect by over 1.5 Å, or changes which anions are bonded to each other. It keeps its charge all the way, and in r²SCAN has a barrier back of at least 0.15 eV. Ways on which the charge leaves for a band weren't aimed at, and don't count. A hop may only cross the void that it's in, and leaving that can take several times as much, so the lowest doesn't show how mobile it is. It starts beside its cell's widest void, so the barriers to leaving that are probably higher than those between narrower places. Only the triplet's moves to other voids were aimed at, and at most sites only to those in which the molecule has at least 1.6 of its spin. That shuts out narrow voids, and any where it shares its spin with the film's O. A way counts if it keeps 1.4 at every minimum, though it may have less at a saddle. Splitting, or bonding to the film's O as a singlet, may be easier. A hop's barrier is r²SCAN's highest saddle over the start, with no zero-point energy or correction for images. Where it has several, those within 0.1 eV of that one were tested too, and some lower ones, as where its prefactor is large. Its rate adds the waiting time over any of them that lengthens the wait by a quarter or more in some method. An untested one may still be the slowest. A rate is along that one way, and counts no time in any minimum but the start. A hop's end may fall further. A single hop may be undone, so these aren't the activation energies of diffusion. A hop is a site's lowest of its sort in r²SCAN, even where the defect would sooner ionise. A site has no value where none of that sort was converged, and may have none where its search suggests a lower one, so those that have one needn't be typical. Nor has it one in a method in which the hop is shallow, with a filled level at its start or a counted saddle over the conduction edge or within 0.3 eV of it. Of a site's hops that end with the same sort of bonds among anions, only the lowest counts, and none does where a lower way was left unjoined. Two sites that lead to one form and hop count once. The methods share their sites, so they can agree on a difference that is only the sites' scatter. At 14 sites of seven such defects in two compositions, r²SCAN's search was repeated with about twice the starts and paths. Two, of F and Cl in an O's place, found lower starts and hadn't ended. Of the others' 14 lowest barriers, eight stayed within 0.05 eV, and six fell, by 3 to 23%, so a lower hop is often missed. Converged again in cells four times as large, in r²SCAN at the lower cutoff, 13 barriers moved by 0.06 eV (root mean square; 4% of their mean), and one of them by about 20%. Another, which moves 26 atoms, didn't converge there. At the same structures, 94 r²SCAN barriers, none of them O₂'s, differed in VASP by 0.05 eV (root mean square; 4% of their mean), and the oxide ion's by 9%. Against the RPA at the same structures, 131 barriers of F, Cl, N₂ and the oxide ion differed by 8% in r²SCAN, 4% in HSE06, 5% in DD-PBE0 and 14% in HISS (root mean squares, over their mean of 1.3 eV). These defects' prefactors weren't tested, and nor was the harmonic approximation. We know of no measured barrier or rate that is surely this defect's, so these values are unchecked."], "members": [{"member": "In:Ga:Zn = 1:2:0, cooled at 10 K/ps", "note": "Over 6 of 8 sites, with a standard error of about 0.37. Those that have it needn't be typical. At 6 of them, in some method and with electrons at the conduction edge, the defect may sooner change its charge.", "r²SCAN": 1.44, "HSE06": 1.43, "DD-PBE0": 1.43, "HISS": 1.48, "HSE06, relaxed": 1.42}, {"member": "In:Ga:Zn = 1:2:1, cooled at 10 K/ps", "note": "Over 7 of 8 sites, with a standard error of about 0.34. At 7 of them, in some method and with electrons at the conduction edge, the defect may sooner change its charge.", "r²SCAN": 1.92, "HSE06": 2.05, "DD-PBE0": 2.06, "HISS": 2.13, "HSE06, relaxed": 2.04}], "agreement": {"margin": 0.52, "all methods": {"on_each_member's_sign": {"agree": 2, "disagree": 0}, "on_each_pair's_order": {"agree": 0, "disagree": 0, "too_close_to_tell": 1}}, "HSE06 against r²SCAN": {"on_each_member's_sign": {"agree": 2, "disagree": 0}, "on_each_pair's_order": {"agree": 0, "disagree": 0, "too_close_to_tell": 1}, "mean_difference": 0.06, "mean_absolute_difference_as_percent_of_the_mean_size": 4.2, "mean_absolute_difference_in_changes_between_members_as_percent_of_their_mean_size": null}, "DD-PBE0 against r²SCAN": {"on_each_member's_sign": {"agree": 2, "disagree": 0}, "on_each_pair's_order": {"agree": 0, "disagree": 0, "too_close_to_tell": 1}, "mean_difference": 0.065, "mean_absolute_difference_as_percent_of_the_mean_size": 4.5, "mean_absolute_difference_in_changes_between_members_as_percent_of_their_mean_size": null}, "HISS against r²SCAN": {"on_each_member's_sign": {"agree": 2, "disagree": 0}, "on_each_pair's_order": {"agree": 0, "disagree": 0, "too_close_to_tell": 1}, "mean_difference": 0.125, "mean_absolute_difference_as_percent_of_the_mean_size": 7.4, "mean_absolute_difference_in_changes_between_members_as_percent_of_their_mean_size": null}, "HSE06, relaxed against r²SCAN": {"on_each_member's_sign": {"agree": 2, "disagree": 0}, "on_each_pair's_order": {"agree": 0, "disagree": 0, "too_close_to_tell": 1}, "mean_difference": 0.05, "mean_absolute_difference_as_percent_of_the_mean_size": 4.2, "mean_absolute_difference_in_changes_between_members_as_percent_of_their_mean_size": null}}}, {"quantity": "the mean over sites of log10 of the rate per second of the lowest hop found at charge 0 (O₂ moves to another place), at 400 °C", "methods_and_checks": ["Plane-wave PAW DFT in our DFT code, in periodic amorphous cells of about 72 metal atoms that a learned potential quenched and r²SCAN relaxed. r²SCAN found the structures, and the hybrids are single points there. DD-PBE0 has 1/ε∞ of exact exchange, and HISS is a double range-separated hybrid. Each site is an O that was chosen beside its cell's widest void. \"HSE06, relaxed\" is no single point, but has each structure converged again in HSE06. At each charge DFT relaxed starting structures about the site. Where a first round of those gave a form of the wanted sort, with an even number of electrons, a learned potential proposed more. The lowest form of that sort was taken, which needn't be the lowest in the cell. Where hops were searched, it then settled, step by step, into any lower minimum that it reaches with its charge kept, either over less than 0.2 eV or, if that minimum is no hop away, by a way no higher than its lowest hop. The film wasn't annealed about it. The two added O stay bonded: as a molecule at 0, a superoxide at −1 and a peroxide at −2. Unlike other even forms, the molecule was relaxed with spin, as a triplet, and has to keep at least 1.4 of its spin of 2 on its own atoms. Two separate added O may lie lower, and so may the charge −4, as two oxide ions. The first starts lay within about 3.5 Å of the chosen O, and were followed wherever they relaxed to. No dispersion correction was added, which would lower a molecule's energy in the film. Its turning and rattling are treated as harmonic vibrations, which is crude in a wide void. A hop moves the defect by over 1.5 Å, or changes which anions are bonded to each other. It keeps its charge all the way, and in r²SCAN has a barrier back of at least 0.15 eV. Ways on which the charge leaves for a band weren't aimed at, and don't count. A hop may only cross the void that it's in, and leaving that can take several times as much, so the lowest doesn't show how mobile it is. It starts beside its cell's widest void, so the barriers to leaving that are probably higher than those between narrower places. Only the triplet's moves to other voids were aimed at, and at most sites only to those in which the molecule has at least 1.6 of its spin. That shuts out narrow voids, and any where it shares its spin with the film's O. A way counts if it keeps 1.4 at every minimum, though it may have less at a saddle. Splitting, or bonding to the film's O as a singlet, may be easier. A hop's barrier is r²SCAN's highest saddle over the start, with no zero-point energy or correction for images. Where it has several, those within 0.1 eV of that one were tested too, and some lower ones, as where its prefactor is large. Its rate adds the waiting time over any of them that lengthens the wait by a quarter or more in some method. An untested one may still be the slowest. A rate is along that one way, and counts no time in any minimum but the start. A hop's end may fall further. A single hop may be undone, so these aren't the activation energies of diffusion. A hop is a site's lowest of its sort in r²SCAN, even where the defect would sooner ionise. A site has no value where none of that sort was converged, and may have none where its search suggests a lower one, so those that have one needn't be typical. Nor has it one in a method in which the hop is shallow, with a filled level at its start or a counted saddle over the conduction edge or within 0.3 eV of it. Of a site's hops that end with the same sort of bonds among anions, only the lowest counts, and none does where a lower way was left unjoined. Rates are from harmonic transition-state theory with quantum modes and no thermal expansion, times Skodje and Truhlar's tunnelling factor for a parabolic barrier. A prefactor is one saddle's rate divided by exp(−barrier/kT), so it includes the zero-point energy, which the barrier leaves out. Every method's rate has r²SCAN's prefactor, in which any other mode within 15 cm⁻¹ of zero counts as 15. Two sites that lead to one form and hop count once. The methods share their sites, so they can agree on a difference that is only the sites' scatter. At 14 sites of seven such defects in two compositions, r²SCAN's search was repeated with about twice the starts and paths. Two, of F and Cl in an O's place, found lower starts and hadn't ended. Of the others' 14 lowest barriers, eight stayed within 0.05 eV, and six fell, by 3 to 23%, so a lower hop is often missed. Converged again in cells four times as large, in r²SCAN at the lower cutoff, 13 barriers moved by 0.06 eV (root mean square; 4% of their mean), and one of them by about 20%. Another, which moves 26 atoms, didn't converge there. At the same structures, 94 r²SCAN barriers, none of them O₂'s, differed in VASP by 0.05 eV (root mean square; 4% of their mean), and the oxide ion's by 9%. Against the RPA at the same structures, 131 barriers of F, Cl, N₂ and the oxide ion differed by 8% in r²SCAN, 4% in HSE06, 5% in DD-PBE0 and 14% in HISS (root mean squares, over their mean of 1.3 eV). These defects' prefactors weren't tested, and nor was the harmonic approximation. We know of no measured barrier or rate that is surely this defect's, so these values are unchecked."], "members": [{"member": "In:Ga:Zn = 1:2:0, cooled at 10 K/ps", "note": "Over 6 of 8 sites, with a standard error of about 2.77. Those that have it needn't be typical. At 6 of them, in some method and with electrons at the conduction edge, the defect may sooner change its charge.", "r²SCAN": 1.3, "HSE06": 1.3, "DD-PBE0": 1.2, "HISS": 0.7, "HSE06, relaxed": 1.3}, {"member": "In:Ga:Zn = 1:2:1, cooled at 10 K/ps", "note": "Over 6 of 8 sites, with a standard error of about 2.36. Those that have it needn't be typical. At 6 of them, in some method and with electrons at the conduction edge, the defect may sooner change its charge.", "r²SCAN": -0.3, "HSE06": -1.2, "DD-PBE0": -1.2, "HISS": -1.7, "HSE06, relaxed": -1.1}], "agreement": {"margin": 3.91, "all methods": {"on_each_member's_sign": {"agree": 0, "disagree": 0, "too_close_to_tell": 2}, "on_each_pair's_order": {"agree": 0, "disagree": 0, "too_close_to_tell": 1}}, "HSE06 against r²SCAN": {"on_each_member's_sign": {"agree": 0, "disagree": 0, "too_close_to_tell": 2}, "on_each_pair's_order": {"agree": 0, "disagree": 0, "too_close_to_tell": 1}, "mean_difference": -0.45, "mean_absolute_difference_as_percent_of_the_mean_size": null, "mean_absolute_difference_in_changes_between_members_as_percent_of_their_mean_size": null}, "DD-PBE0 against r²SCAN": {"on_each_member's_sign": {"agree": 0, "disagree": 0, "too_close_to_tell": 2}, "on_each_pair's_order": {"agree": 0, "disagree": 0, "too_close_to_tell": 1}, "mean_difference": -0.5, "mean_absolute_difference_as_percent_of_the_mean_size": null, "mean_absolute_difference_in_changes_between_members_as_percent_of_their_mean_size": null}, "HISS against r²SCAN": {"on_each_member's_sign": {"agree": 0, "disagree": 0, "too_close_to_tell": 2}, "on_each_pair's_order": {"agree": 0, "disagree": 0, "too_close_to_tell": 1}, "mean_difference": -1.0, "mean_absolute_difference_as_percent_of_the_mean_size": null, "mean_absolute_difference_in_changes_between_members_as_percent_of_their_mean_size": null}, "HSE06, relaxed against r²SCAN": {"on_each_member's_sign": {"agree": 0, "disagree": 0, "too_close_to_tell": 2}, "on_each_pair's_order": {"agree": 0, "disagree": 0, "too_close_to_tell": 1}, "mean_difference": -0.4, "mean_absolute_difference_as_percent_of_the_mean_size": null, "mean_absolute_difference_in_changes_between_members_as_percent_of_their_mean_size": null}}}, {"quantity": "the mean over sites of the level (0/−2) from the conduction edge, in eV", "methods_and_checks": ["Plane-wave PAW DFT in our DFT code, in periodic amorphous cells of about 72 metal atoms that a learned potential quenched and r²SCAN relaxed. r²SCAN found the structures, and the hybrids are single points there. DD-PBE0 has 1/ε∞ of exact exchange, and HISS is a double range-separated hybrid. Each site is an O that was chosen beside its cell's widest void. \"HSE06, relaxed\" is no single point, but has each structure converged again in HSE06. At each charge DFT relaxed starting structures about the site. Where a first round of those gave a form of the wanted sort, with an even number of electrons, a learned potential proposed more. The lowest form of that sort was taken, which needn't be the lowest in the cell. Where hops were searched, it then settled, step by step, into any lower minimum that it reaches with its charge kept, either over less than 0.2 eV or, if that minimum is no hop away, by a way no higher than its lowest hop. The film wasn't annealed about it. The two added O stay bonded: as a molecule at 0, a superoxide at −1 and a peroxide at −2. Unlike other even forms, the molecule was relaxed with spin, as a triplet, and has to keep at least 1.4 of its spin of 2 on its own atoms. Two separate added O may lie lower, and so may the charge −4, as two oxide ions. The first starts lay within about 3.5 Å of the chosen O, and were followed wherever they relaxed to. No dispersion correction was added, which would lower a molecule's energy in the film. Its turning and rattling are treated as harmonic vibrations, which is crude in a wide void. A formation energy has the Fermi level at the same method's conduction edge, counts O from ½O₂ at rest, and has Kumagai and Oba's correction for a charge's images. A level (q/q′) is the Fermi level at which those charges' lowest forms tie. Unless they say otherwise, levels are counted from the same method's conduction edge in the perfect cell, with its atoms at rest, so a positive one is in the band. The valence edge is that cell's highest filled level, and a level under it means that the holes would rather be in the band. Two charges' forms may lie at different places, and what is calculated from both then includes the energy of that move. A site that has no such form, as one that traps nothing, has no value. Two sites that lead to one form count once. The methods share their sites, so they can agree on a difference that is only the sites' scatter. At 30 sites of ten such defects in three compositions, r²SCAN's search was repeated with up to twice the starts and other random shakes. Of their 55 forms, 51 kept their energy within 0.05 eV. The other four differed by 0.3 to 0.5 eV (20 to 35% of r²SCAN's mean gap), two each way, so a search can miss a lower form. In cells four times as large, relaxed again in r²SCAN at the lower cutoff and with no new search, 55 formation energies moved by 0.13 eV, and 39 levels by 0.12 (root mean squares; both about 9% of that gap). Those of charged added O, of two holes and of two trapped electrons moved by up to 0.5. At the same structures, 16 r²SCAN levels differed in VASP by 0.04 eV, and 47 formation energies by 0.08 (root mean squares; 3 and 6% of that gap). From each method's conduction edge, 27 two-electron levels of added O, and of N, F or Cl in an O's place, lay on average 0.60 eV higher in r²SCAN than in the RPA with G₀W₀'s edge, and 0.42 higher in HSE06 (20 and 14% of G₀W₀'s gap). DD-PBE0's and HISS's differed from the RPA's by 2 and 4% of it (root mean squares). No energy or level of this defect in an amorphous film was compared with a measurement, so those and their trends with composition are unchecked. We found no sound measured energy of a peroxide of In, Ga or Zn. In crystals, the enthalpies of making Li₂O₂, SrO₂ and BaO₂ from their metals' oxides and O₂ were compared with measured ones, at 298 K and with r²SCAN's harmonic modes. HSE06's were too high by 0.29 eV for each added O (a root mean square; 49% of their size), which misses our bar of 0.2 eV, DD-PBE0's by 49%, HISS's by 41% and r²SCAN's by 27%. HSE06's changes between metals were off by 17% of the measured changes, within our bar of 50%. HSE06's gap of amorphous InGaZnO₄ is 21% under measured ones, and DD-PBE0's and HISS's are 8 to 9% over."], "members": [{"member": "In:Ga:Zn = 1:2:0, cooled at 10 K/ps", "note": "Over 8 of 8 sites, with a standard error of about 0.07. Hops were searched at 8 sites, which lets a form settle lower.", "r²SCAN": -0.6, "HSE06": -0.8, "DD-PBE0": -1.23, "HISS": -1.21, "HSE06, relaxed": -0.83}, {"member": "In:Ga:Zn = 1:2:1, cooled at 10 K/ps", "note": "Over 8 of 8 sites, with a standard error of about 0.07. Hops were searched at 8 sites, which lets a form settle lower.", "r²SCAN": -0.45, "HSE06": -0.66, "DD-PBE0": -1.1, "HISS": -1.09, "HSE06, relaxed": -0.69}], "agreement": {"margin": 0.11, "all methods": {"on_each_member's_sign": {"agree": 2, "disagree": 0}, "on_each_pair's_order": {"agree": 1, "disagree": 0}}, "HSE06 against r²SCAN": {"on_each_member's_sign": {"agree": 2, "disagree": 0}, "on_each_pair's_order": {"agree": 1, "disagree": 0}, "mean_difference": -0.205, "mean_absolute_difference_as_percent_of_the_mean_size": 39.0, "mean_absolute_difference_in_changes_between_members_as_percent_of_their_mean_size": 6.7}, "DD-PBE0 against r²SCAN": {"on_each_member's_sign": {"agree": 2, "disagree": 0}, "on_each_pair's_order": {"agree": 1, "disagree": 0}, "mean_difference": -0.64, "mean_absolute_difference_as_percent_of_the_mean_size": 121.9, "mean_absolute_difference_in_changes_between_members_as_percent_of_their_mean_size": 13.3}, "HISS against r²SCAN": {"on_each_member's_sign": {"agree": 2, "disagree": 0}, "on_each_pair's_order": {"agree": 1, "disagree": 0}, "mean_difference": -0.625, "mean_absolute_difference_as_percent_of_the_mean_size": 119.0, "mean_absolute_difference_in_changes_between_members_as_percent_of_their_mean_size": 20.0}, "HSE06, relaxed against r²SCAN": {"on_each_member's_sign": {"agree": 2, "disagree": 0}, "on_each_pair's_order": {"agree": 1, "disagree": 0}, "mean_difference": -0.235, "mean_absolute_difference_as_percent_of_the_mean_size": 44.8, "mean_absolute_difference_in_changes_between_members_as_percent_of_their_mean_size": 6.7}}}, {"quantity": "the mean over sites of the level (0/−1) from the conduction edge, in eV", "methods_and_checks": ["Plane-wave PAW DFT in our DFT code, in periodic amorphous cells of about 72 metal atoms that a learned potential quenched and r²SCAN relaxed. r²SCAN found the structures, and the hybrids are single points there. DD-PBE0 has 1/ε∞ of exact exchange, and HISS is a double range-separated hybrid. Each site is an O that was chosen beside its cell's widest void. \"HSE06, relaxed\" is no single point, but has each structure converged again in HSE06. At each charge DFT relaxed starting structures about the site. Where a first round of those gave a form of the wanted sort, with an even number of electrons, a learned potential proposed more. The lowest form of that sort was taken, which needn't be the lowest in the cell. Where hops were searched, it then settled, step by step, into any lower minimum that it reaches with its charge kept, either over less than 0.2 eV or, if that minimum is no hop away, by a way no higher than its lowest hop. The film wasn't annealed about it. The two added O stay bonded: as a molecule at 0, a superoxide at −1 and a peroxide at −2. Unlike other even forms, the molecule was relaxed with spin, as a triplet, and has to keep at least 1.4 of its spin of 2 on its own atoms. Two separate added O may lie lower, and so may the charge −4, as two oxide ions. The first starts lay within about 3.5 Å of the chosen O, and were followed wherever they relaxed to. No dispersion correction was added, which would lower a molecule's energy in the film. Its turning and rattling are treated as harmonic vibrations, which is crude in a wide void. A formation energy has the Fermi level at the same method's conduction edge, counts O from ½O₂ at rest, and has Kumagai and Oba's correction for a charge's images. A level (q/q′) is the Fermi level at which those charges' lowest forms tie. Unless they say otherwise, levels are counted from the same method's conduction edge in the perfect cell, with its atoms at rest, so a positive one is in the band. The valence edge is that cell's highest filled level, and a level under it means that the holes would rather be in the band. Two charges' forms may lie at different places, and what is calculated from both then includes the energy of that move. A site that has no such form, as one that traps nothing, has no value. Two sites that lead to one form count once. The methods share their sites, so they can agree on a difference that is only the sites' scatter. At 30 sites of ten such defects in three compositions, r²SCAN's search was repeated with up to twice the starts and other random shakes. Of their 55 forms, 51 kept their energy within 0.05 eV. The other four differed by 0.3 to 0.5 eV (20 to 35% of r²SCAN's mean gap), two each way, so a search can miss a lower form. In cells four times as large, relaxed again in r²SCAN at the lower cutoff and with no new search, 55 formation energies moved by 0.13 eV, and 39 levels by 0.12 (root mean squares; both about 9% of that gap). Those of charged added O, of two holes and of two trapped electrons moved by up to 0.5. At the same structures, 16 r²SCAN levels differed in VASP by 0.04 eV, and 47 formation energies by 0.08 (root mean squares; 3 and 6% of that gap). From each method's conduction edge, 27 two-electron levels of added O, and of N, F or Cl in an O's place, lay on average 0.60 eV higher in r²SCAN than in the RPA with G₀W₀'s edge, and 0.42 higher in HSE06 (20 and 14% of G₀W₀'s gap). DD-PBE0's and HISS's differed from the RPA's by 2 and 4% of it (root mean squares). No energy or level of this defect in an amorphous film was compared with a measurement, so those and their trends with composition are unchecked. We found no sound measured energy of a peroxide of In, Ga or Zn. In crystals, the enthalpies of making Li₂O₂, SrO₂ and BaO₂ from their metals' oxides and O₂ were compared with measured ones, at 298 K and with r²SCAN's harmonic modes. HSE06's were too high by 0.29 eV for each added O (a root mean square; 49% of their size), which misses our bar of 0.2 eV, DD-PBE0's by 49%, HISS's by 41% and r²SCAN's by 27%. HSE06's changes between metals were off by 17% of the measured changes, within our bar of 50%. HSE06's gap of amorphous InGaZnO₄ is 21% under measured ones, and DD-PBE0's and HISS's are 8 to 9% over."], "members": [{"member": "In:Ga:Zn = 1:2:0, cooled at 10 K/ps", "note": "Over 8 of 8 sites, with a standard error of about 0.12. Hops were searched at 8 sites, which lets a form settle lower.", "r²SCAN": -0.76, "HSE06": -0.96, "DD-PBE0": -1.39, "HISS": -1.37, "HSE06, relaxed": -0.99}, {"member": "In:Ga:Zn = 1:2:1, cooled at 10 K/ps", "note": "Over 8 of 8 sites, with a standard error of about 0.10. Hops were searched at 8 sites, which lets a form settle lower.", "r²SCAN": -0.61, "HSE06": -0.84, "DD-PBE0": -1.29, "HISS": -1.26, "HSE06, relaxed": -0.87}], "agreement": {"margin": 0.17, "all methods": {"on_each_member's_sign": {"agree": 2, "disagree": 0}, "on_each_pair's_order": {"agree": 0, "disagree": 0, "too_close_to_tell": 1}}, "HSE06 against r²SCAN": {"on_each_member's_sign": {"agree": 2, "disagree": 0}, "on_each_pair's_order": {"agree": 0, "disagree": 0, "too_close_to_tell": 1}, "mean_difference": -0.215, "mean_absolute_difference_as_percent_of_the_mean_size": 31.4, "mean_absolute_difference_in_changes_between_members_as_percent_of_their_mean_size": null}, "DD-PBE0 against r²SCAN": {"on_each_member's_sign": {"agree": 2, "disagree": 0}, "on_each_pair's_order": {"agree": 0, "disagree": 0, "too_close_to_tell": 1}, "mean_difference": -0.655, "mean_absolute_difference_as_percent_of_the_mean_size": 95.6, "mean_absolute_difference_in_changes_between_members_as_percent_of_their_mean_size": null}, "HISS against r²SCAN": {"on_each_member's_sign": {"agree": 2, "disagree": 0}, "on_each_pair's_order": {"agree": 0, "disagree": 0, "too_close_to_tell": 1}, "mean_difference": -0.63, "mean_absolute_difference_as_percent_of_the_mean_size": 92.0, "mean_absolute_difference_in_changes_between_members_as_percent_of_their_mean_size": null}, "HSE06, relaxed against r²SCAN": {"on_each_member's_sign": {"agree": 2, "disagree": 0}, "on_each_pair's_order": {"agree": 0, "disagree": 0, "too_close_to_tell": 1}, "mean_difference": -0.245, "mean_absolute_difference_as_percent_of_the_mean_size": 35.8, "mean_absolute_difference_in_changes_between_members_as_percent_of_their_mean_size": null}}}, {"quantity": "the mean over sites of the level (−1/−2) from the conduction edge, in eV", "methods_and_checks": ["Plane-wave PAW DFT in our DFT code, in periodic amorphous cells of about 72 metal atoms that a learned potential quenched and r²SCAN relaxed. r²SCAN found the structures, and the hybrids are single points there. DD-PBE0 has 1/ε∞ of exact exchange, and HISS is a double range-separated hybrid. Each site is an O that was chosen beside its cell's widest void. \"HSE06, relaxed\" is no single point, but has each structure converged again in HSE06. At each charge DFT relaxed starting structures about the site. Where a first round of those gave a form of the wanted sort, with an even number of electrons, a learned potential proposed more. The lowest form of that sort was taken, which needn't be the lowest in the cell. Where hops were searched, it then settled, step by step, into any lower minimum that it reaches with its charge kept, either over less than 0.2 eV or, if that minimum is no hop away, by a way no higher than its lowest hop. The film wasn't annealed about it. The two added O stay bonded: as a molecule at 0, a superoxide at −1 and a peroxide at −2. Unlike other even forms, the molecule was relaxed with spin, as a triplet, and has to keep at least 1.4 of its spin of 2 on its own atoms. Two separate added O may lie lower, and so may the charge −4, as two oxide ions. The first starts lay within about 3.5 Å of the chosen O, and were followed wherever they relaxed to. No dispersion correction was added, which would lower a molecule's energy in the film. Its turning and rattling are treated as harmonic vibrations, which is crude in a wide void. A formation energy has the Fermi level at the same method's conduction edge, counts O from ½O₂ at rest, and has Kumagai and Oba's correction for a charge's images. A level (q/q′) is the Fermi level at which those charges' lowest forms tie. Unless they say otherwise, levels are counted from the same method's conduction edge in the perfect cell, with its atoms at rest, so a positive one is in the band. The valence edge is that cell's highest filled level, and a level under it means that the holes would rather be in the band. Two charges' forms may lie at different places, and what is calculated from both then includes the energy of that move. A site that has no such form, as one that traps nothing, has no value. Two sites that lead to one form count once. The methods share their sites, so they can agree on a difference that is only the sites' scatter. At 30 sites of ten such defects in three compositions, r²SCAN's search was repeated with up to twice the starts and other random shakes. Of their 55 forms, 51 kept their energy within 0.05 eV. The other four differed by 0.3 to 0.5 eV (20 to 35% of r²SCAN's mean gap), two each way, so a search can miss a lower form. In cells four times as large, relaxed again in r²SCAN at the lower cutoff and with no new search, 55 formation energies moved by 0.13 eV, and 39 levels by 0.12 (root mean squares; both about 9% of that gap). Those of charged added O, of two holes and of two trapped electrons moved by up to 0.5. At the same structures, 16 r²SCAN levels differed in VASP by 0.04 eV, and 47 formation energies by 0.08 (root mean squares; 3 and 6% of that gap). From each method's conduction edge, 27 two-electron levels of added O, and of N, F or Cl in an O's place, lay on average 0.60 eV higher in r²SCAN than in the RPA with G₀W₀'s edge, and 0.42 higher in HSE06 (20 and 14% of G₀W₀'s gap). DD-PBE0's and HISS's differed from the RPA's by 2 and 4% of it (root mean squares). No energy or level of this defect in an amorphous film was compared with a measurement, so those and their trends with composition are unchecked. We found no sound measured energy of a peroxide of In, Ga or Zn. In crystals, the enthalpies of making Li₂O₂, SrO₂ and BaO₂ from their metals' oxides and O₂ were compared with measured ones, at 298 K and with r²SCAN's harmonic modes. HSE06's were too high by 0.29 eV for each added O (a root mean square; 49% of their size), which misses our bar of 0.2 eV, DD-PBE0's by 49%, HISS's by 41% and r²SCAN's by 27%. HSE06's changes between metals were off by 17% of the measured changes, within our bar of 50%. HSE06's gap of amorphous InGaZnO₄ is 21% under measured ones, and DD-PBE0's and HISS's are 8 to 9% over."], "members": [{"member": "In:Ga:Zn = 1:2:0, cooled at 10 K/ps", "note": "Over 8 of 8 sites, with a standard error of about 0.07. Hops were searched at 8 sites, which lets a form settle lower.", "r²SCAN": -0.44, "HSE06": -0.63, "DD-PBE0": -1.07, "HISS": -1.06, "HSE06, relaxed": -0.67}, {"member": "In:Ga:Zn = 1:2:1, cooled at 10 K/ps", "note": "Over 8 of 8 sites, with a standard error of about 0.09. Hops were searched at 8 sites, which lets a form settle lower.", "r²SCAN": -0.29, "HSE06": -0.47, "DD-PBE0": -0.92, "HISS": -0.92, "HSE06, relaxed": -0.51}], "agreement": {"margin": 0.13, "all methods": {"on_each_member's_sign": {"agree": 2, "disagree": 0}, "on_each_pair's_order": {"agree": 1, "disagree": 0}}, "HSE06 against r²SCAN": {"on_each_member's_sign": {"agree": 2, "disagree": 0}, "on_each_pair's_order": {"agree": 1, "disagree": 0}, "mean_difference": -0.185, "mean_absolute_difference_as_percent_of_the_mean_size": 50.7, "mean_absolute_difference_in_changes_between_members_as_percent_of_their_mean_size": 6.7}, "DD-PBE0 against r²SCAN": {"on_each_member's_sign": {"agree": 2, "disagree": 0}, "on_each_pair's_order": {"agree": 1, "disagree": 0}, "mean_difference": -0.63, "mean_absolute_difference_as_percent_of_the_mean_size": 172.6, "mean_absolute_difference_in_changes_between_members_as_percent_of_their_mean_size": 0.0}, "HISS against r²SCAN": {"on_each_member's_sign": {"agree": 2, "disagree": 0}, "on_each_pair's_order": {"agree": 1, "disagree": 0}, "mean_difference": -0.625, "mean_absolute_difference_as_percent_of_the_mean_size": 171.2, "mean_absolute_difference_in_changes_between_members_as_percent_of_their_mean_size": 6.7}, "HSE06, relaxed against r²SCAN": {"on_each_member's_sign": {"agree": 2, "disagree": 0}, "on_each_pair's_order": {"agree": 1, "disagree": 0}, "mean_difference": -0.225, "mean_absolute_difference_as_percent_of_the_mean_size": 61.6, "mean_absolute_difference_in_changes_between_members_as_percent_of_their_mean_size": 6.7}}}, {"quantity": "the mean over sites of the correlation energy U, which is the second electron's level less the first's, in eV", "methods_and_checks": ["Plane-wave PAW DFT in our DFT code, in periodic amorphous cells of about 72 metal atoms that a learned potential quenched and r²SCAN relaxed. r²SCAN found the structures, and the hybrids are single points there. DD-PBE0 has 1/ε∞ of exact exchange, and HISS is a double range-separated hybrid. Each site is an O that was chosen beside its cell's widest void. \"HSE06, relaxed\" is no single point, but has each structure converged again in HSE06. At each charge DFT relaxed starting structures about the site. Where a first round of those gave a form of the wanted sort, with an even number of electrons, a learned potential proposed more. The lowest form of that sort was taken, which needn't be the lowest in the cell. Where hops were searched, it then settled, step by step, into any lower minimum that it reaches with its charge kept, either over less than 0.2 eV or, if that minimum is no hop away, by a way no higher than its lowest hop. The film wasn't annealed about it. The two added O stay bonded: as a molecule at 0, a superoxide at −1 and a peroxide at −2. Unlike other even forms, the molecule was relaxed with spin, as a triplet, and has to keep at least 1.4 of its spin of 2 on its own atoms. Two separate added O may lie lower, and so may the charge −4, as two oxide ions. The first starts lay within about 3.5 Å of the chosen O, and were followed wherever they relaxed to. No dispersion correction was added, which would lower a molecule's energy in the film. Its turning and rattling are treated as harmonic vibrations, which is crude in a wide void. A formation energy has the Fermi level at the same method's conduction edge, counts O from ½O₂ at rest, and has Kumagai and Oba's correction for a charge's images. A level (q/q′) is the Fermi level at which those charges' lowest forms tie. Unless they say otherwise, levels are counted from the same method's conduction edge in the perfect cell, with its atoms at rest, so a positive one is in the band. The valence edge is that cell's highest filled level, and a level under it means that the holes would rather be in the band. Two charges' forms may lie at different places, and what is calculated from both then includes the energy of that move. A site that has no such form, as one that traps nothing, has no value. Two sites that lead to one form count once. The methods share their sites, so they can agree on a difference that is only the sites' scatter. At 30 sites of ten such defects in three compositions, r²SCAN's search was repeated with up to twice the starts and other random shakes. Of their 55 forms, 51 kept their energy within 0.05 eV. The other four differed by 0.3 to 0.5 eV (20 to 35% of r²SCAN's mean gap), two each way, so a search can miss a lower form. In cells four times as large, relaxed again in r²SCAN at the lower cutoff and with no new search, 55 formation energies moved by 0.13 eV, and 39 levels by 0.12 (root mean squares; both about 9% of that gap). Those of charged added O, of two holes and of two trapped electrons moved by up to 0.5. At the same structures, 16 r²SCAN levels differed in VASP by 0.04 eV, and 47 formation energies by 0.08 (root mean squares; 3 and 6% of that gap). From each method's conduction edge, 27 two-electron levels of added O, and of N, F or Cl in an O's place, lay on average 0.60 eV higher in r²SCAN than in the RPA with G₀W₀'s edge, and 0.42 higher in HSE06 (20 and 14% of G₀W₀'s gap). DD-PBE0's and HISS's differed from the RPA's by 2 and 4% of it (root mean squares). No energy or level of this defect in an amorphous film was compared with a measurement, so those and their trends with composition are unchecked. We found no sound measured energy of a peroxide of In, Ga or Zn. In crystals, the enthalpies of making Li₂O₂, SrO₂ and BaO₂ from their metals' oxides and O₂ were compared with measured ones, at 298 K and with r²SCAN's harmonic modes. HSE06's were too high by 0.29 eV for each added O (a root mean square; 49% of their size), which misses our bar of 0.2 eV, DD-PBE0's by 49%, HISS's by 41% and r²SCAN's by 27%. HSE06's changes between metals were off by 17% of the measured changes, within our bar of 50%. HSE06's gap of amorphous InGaZnO₄ is 21% under measured ones, and DD-PBE0's and HISS's are 8 to 9% over."], "members": [{"member": "In:Ga:Zn = 1:2:0, cooled at 10 K/ps", "note": "Over 8 of 8 sites, with a standard error of about 0.12. Hops were searched at 8 sites, which lets a form settle lower.", "r²SCAN": 0.31, "HSE06": 0.33, "DD-PBE0": 0.32, "HISS": 0.31, "HSE06, relaxed": 0.32}, {"member": "In:Ga:Zn = 1:2:1, cooled at 10 K/ps", "note": "Over 8 of 8 sites, with a standard error of about 0.15. Hops were searched at 8 sites, which lets a form settle lower.", "r²SCAN": 0.31, "HSE06": 0.37, "DD-PBE0": 0.37, "HISS": 0.34, "HSE06, relaxed": 0.36}], "agreement": {"margin": 0.21, "all methods": {"on_each_member's_sign": {"agree": 2, "disagree": 0}, "on_each_pair's_order": {"agree": 0, "disagree": 0, "too_close_to_tell": 1}}, "HSE06 against r²SCAN": {"on_each_member's_sign": {"agree": 2, "disagree": 0}, "on_each_pair's_order": {"agree": 0, "disagree": 0, "too_close_to_tell": 1}, "mean_difference": 0.04, "mean_absolute_difference_as_percent_of_the_mean_size": 12.9, "mean_absolute_difference_in_changes_between_members_as_percent_of_their_mean_size": null}, "DD-PBE0 against r²SCAN": {"on_each_member's_sign": {"agree": 2, "disagree": 0}, "on_each_pair's_order": {"agree": 0, "disagree": 0, "too_close_to_tell": 1}, "mean_difference": 0.035, "mean_absolute_difference_as_percent_of_the_mean_size": 11.3, "mean_absolute_difference_in_changes_between_members_as_percent_of_their_mean_size": null}, "HISS against r²SCAN": {"on_each_member's_sign": {"agree": 2, "disagree": 0}, "on_each_pair's_order": {"agree": 0, "disagree": 0, "too_close_to_tell": 1}, "mean_difference": 0.015, "mean_absolute_difference_as_percent_of_the_mean_size": 4.8, "mean_absolute_difference_in_changes_between_members_as_percent_of_their_mean_size": null}, "HSE06, relaxed against r²SCAN": {"on_each_member's_sign": {"agree": 2, "disagree": 0}, "on_each_pair's_order": {"agree": 0, "disagree": 0, "too_close_to_tell": 1}, "mean_difference": 0.03, "mean_absolute_difference_as_percent_of_the_mean_size": 9.7, "mean_absolute_difference_in_changes_between_members_as_percent_of_their_mean_size": null}}}, {"quantity": "the mean over sites of the formation energy at charge 0, in eV", "methods_and_checks": ["Plane-wave PAW DFT in our DFT code, in periodic amorphous cells of about 72 metal atoms that a learned potential quenched and r²SCAN relaxed. r²SCAN found the structures, and the hybrids are single points there. DD-PBE0 has 1/ε∞ of exact exchange, and HISS is a double range-separated hybrid. Each site is an O that was chosen beside its cell's widest void. \"HSE06, relaxed\" is no single point, but has each structure converged again in HSE06. At each charge DFT relaxed starting structures about the site. Where a first round of those gave a form of the wanted sort, with an even number of electrons, a learned potential proposed more. The lowest form of that sort was taken, which needn't be the lowest in the cell. Where hops were searched, it then settled, step by step, into any lower minimum that it reaches with its charge kept, either over less than 0.2 eV or, if that minimum is no hop away, by a way no higher than its lowest hop. The film wasn't annealed about it. The two added O stay bonded: as a molecule at 0, a superoxide at −1 and a peroxide at −2. Unlike other even forms, the molecule was relaxed with spin, as a triplet, and has to keep at least 1.4 of its spin of 2 on its own atoms. Two separate added O may lie lower, and so may the charge −4, as two oxide ions. The first starts lay within about 3.5 Å of the chosen O, and were followed wherever they relaxed to. No dispersion correction was added, which would lower a molecule's energy in the film. Its turning and rattling are treated as harmonic vibrations, which is crude in a wide void. A formation energy has the Fermi level at the same method's conduction edge, counts O from ½O₂ at rest, and has Kumagai and Oba's correction for a charge's images. A level (q/q′) is the Fermi level at which those charges' lowest forms tie. Unless they say otherwise, levels are counted from the same method's conduction edge in the perfect cell, with its atoms at rest, so a positive one is in the band. The valence edge is that cell's highest filled level, and a level under it means that the holes would rather be in the band. Two charges' forms may lie at different places, and what is calculated from both then includes the energy of that move. A site that has no such form, as one that traps nothing, has no value. Two sites that lead to one form count once. The methods share their sites, so they can agree on a difference that is only the sites' scatter. At 30 sites of ten such defects in three compositions, r²SCAN's search was repeated with up to twice the starts and other random shakes. Of their 55 forms, 51 kept their energy within 0.05 eV. The other four differed by 0.3 to 0.5 eV (20 to 35% of r²SCAN's mean gap), two each way, so a search can miss a lower form. In cells four times as large, relaxed again in r²SCAN at the lower cutoff and with no new search, 55 formation energies moved by 0.13 eV, and 39 levels by 0.12 (root mean squares; both about 9% of that gap). Those of charged added O, of two holes and of two trapped electrons moved by up to 0.5. At the same structures, 16 r²SCAN levels differed in VASP by 0.04 eV, and 47 formation energies by 0.08 (root mean squares; 3 and 6% of that gap). From each method's conduction edge, 27 two-electron levels of added O, and of N, F or Cl in an O's place, lay on average 0.60 eV higher in r²SCAN than in the RPA with G₀W₀'s edge, and 0.42 higher in HSE06 (20 and 14% of G₀W₀'s gap). DD-PBE0's and HISS's differed from the RPA's by 2 and 4% of it (root mean squares). No energy or level of this defect in an amorphous film was compared with a measurement, so those and their trends with composition are unchecked. We found no sound measured energy of a peroxide of In, Ga or Zn. In crystals, the enthalpies of making Li₂O₂, SrO₂ and BaO₂ from their metals' oxides and O₂ were compared with measured ones, at 298 K and with r²SCAN's harmonic modes. HSE06's were too high by 0.29 eV for each added O (a root mean square; 49% of their size), which misses our bar of 0.2 eV, DD-PBE0's by 49%, HISS's by 41% and r²SCAN's by 27%. HSE06's changes between metals were off by 17% of the measured changes, within our bar of 50%. HSE06's gap of amorphous InGaZnO₄ is 21% under measured ones, and DD-PBE0's and HISS's are 8 to 9% over."], "members": [{"member": "In:Ga:Zn = 1:2:0, cooled at 10 K/ps", "note": "Over 8 of 8 sites, with a standard error of about 0.12. Hops were searched at 8 sites, which lets a form settle lower.", "r²SCAN": 1.07, "HSE06": 1.53, "DD-PBE0": 1.49, "HISS": 1.41, "HSE06, relaxed": 1.51}, {"member": "In:Ga:Zn = 1:2:1, cooled at 10 K/ps", "note": "Over 8 of 8 sites, with a standard error of about 0.11. Hops were searched at 8 sites, which lets a form settle lower.", "r²SCAN": 0.47, "HSE06": 0.9, "DD-PBE0": 0.87, "HISS": 0.8, "HSE06, relaxed": 0.88}], "agreement": {"margin": 0.17, "all methods": {"on_each_member's_sign": {"agree": 2, "disagree": 0}, "on_each_pair's_order": {"agree": 1, "disagree": 0}}, "HSE06 against r²SCAN": {"on_each_member's_sign": {"agree": 2, "disagree": 0}, "on_each_pair's_order": {"agree": 1, "disagree": 0}, "mean_difference": 0.445, "mean_absolute_difference_as_percent_of_the_mean_size": 57.8, "mean_absolute_difference_in_changes_between_members_as_percent_of_their_mean_size": 5.0}, "DD-PBE0 against r²SCAN": {"on_each_member's_sign": {"agree": 2, "disagree": 0}, "on_each_pair's_order": {"agree": 1, "disagree": 0}, "mean_difference": 0.41, "mean_absolute_difference_as_percent_of_the_mean_size": 53.2, "mean_absolute_difference_in_changes_between_members_as_percent_of_their_mean_size": 3.3}, "HISS against r²SCAN": {"on_each_member's_sign": {"agree": 2, "disagree": 0}, "on_each_pair's_order": {"agree": 1, "disagree": 0}, "mean_difference": 0.335, "mean_absolute_difference_as_percent_of_the_mean_size": 43.5, "mean_absolute_difference_in_changes_between_members_as_percent_of_their_mean_size": 1.7}, "HSE06, relaxed against r²SCAN": {"on_each_member's_sign": {"agree": 2, "disagree": 0}, "on_each_pair's_order": {"agree": 1, "disagree": 0}, "mean_difference": 0.425, "mean_absolute_difference_as_percent_of_the_mean_size": 55.2, "mean_absolute_difference_in_changes_between_members_as_percent_of_their_mean_size": 5.0}}}, {"quantity": "the mean over sites of the formation energy at charge −1, in eV", "methods_and_checks": ["Plane-wave PAW DFT in our DFT code, in periodic amorphous cells of about 72 metal atoms that a learned potential quenched and r²SCAN relaxed. r²SCAN found the structures, and the hybrids are single points there. DD-PBE0 has 1/ε∞ of exact exchange, and HISS is a double range-separated hybrid. Each site is an O that was chosen beside its cell's widest void. \"HSE06, relaxed\" is no single point, but has each structure converged again in HSE06. At each charge DFT relaxed starting structures about the site. Where a first round of those gave a form of the wanted sort, with an even number of electrons, a learned potential proposed more. The lowest form of that sort was taken, which needn't be the lowest in the cell. Where hops were searched, it then settled, step by step, into any lower minimum that it reaches with its charge kept, either over less than 0.2 eV or, if that minimum is no hop away, by a way no higher than its lowest hop. The film wasn't annealed about it. The two added O stay bonded: as a molecule at 0, a superoxide at −1 and a peroxide at −2. Unlike other even forms, the molecule was relaxed with spin, as a triplet, and has to keep at least 1.4 of its spin of 2 on its own atoms. Two separate added O may lie lower, and so may the charge −4, as two oxide ions. The first starts lay within about 3.5 Å of the chosen O, and were followed wherever they relaxed to. No dispersion correction was added, which would lower a molecule's energy in the film. Its turning and rattling are treated as harmonic vibrations, which is crude in a wide void. A formation energy has the Fermi level at the same method's conduction edge, counts O from ½O₂ at rest, and has Kumagai and Oba's correction for a charge's images. A level (q/q′) is the Fermi level at which those charges' lowest forms tie. Unless they say otherwise, levels are counted from the same method's conduction edge in the perfect cell, with its atoms at rest, so a positive one is in the band. The valence edge is that cell's highest filled level, and a level under it means that the holes would rather be in the band. Two charges' forms may lie at different places, and what is calculated from both then includes the energy of that move. A site that has no such form, as one that traps nothing, has no value. Two sites that lead to one form count once. The methods share their sites, so they can agree on a difference that is only the sites' scatter. At 30 sites of ten such defects in three compositions, r²SCAN's search was repeated with up to twice the starts and other random shakes. Of their 55 forms, 51 kept their energy within 0.05 eV. The other four differed by 0.3 to 0.5 eV (20 to 35% of r²SCAN's mean gap), two each way, so a search can miss a lower form. In cells four times as large, relaxed again in r²SCAN at the lower cutoff and with no new search, 55 formation energies moved by 0.13 eV, and 39 levels by 0.12 (root mean squares; both about 9% of that gap). Those of charged added O, of two holes and of two trapped electrons moved by up to 0.5. At the same structures, 16 r²SCAN levels differed in VASP by 0.04 eV, and 47 formation energies by 0.08 (root mean squares; 3 and 6% of that gap). From each method's conduction edge, 27 two-electron levels of added O, and of N, F or Cl in an O's place, lay on average 0.60 eV higher in r²SCAN than in the RPA with G₀W₀'s edge, and 0.42 higher in HSE06 (20 and 14% of G₀W₀'s gap). DD-PBE0's and HISS's differed from the RPA's by 2 and 4% of it (root mean squares). No energy or level of this defect in an amorphous film was compared with a measurement, so those and their trends with composition are unchecked. We found no sound measured energy of a peroxide of In, Ga or Zn. In crystals, the enthalpies of making Li₂O₂, SrO₂ and BaO₂ from their metals' oxides and O₂ were compared with measured ones, at 298 K and with r²SCAN's harmonic modes. HSE06's were too high by 0.29 eV for each added O (a root mean square; 49% of their size), which misses our bar of 0.2 eV, DD-PBE0's by 49%, HISS's by 41% and r²SCAN's by 27%. HSE06's changes between metals were off by 17% of the measured changes, within our bar of 50%. HSE06's gap of amorphous InGaZnO₄ is 21% under measured ones, and DD-PBE0's and HISS's are 8 to 9% over."], "members": [{"member": "In:Ga:Zn = 1:2:0, cooled at 10 K/ps", "note": "Over 8 of 8 sites, with a standard error of about 0.08. Hops were searched at 8 sites, which lets a form settle lower.", "r²SCAN": 0.31, "HSE06": 0.56, "DD-PBE0": 0.1, "HISS": 0.04, "HSE06, relaxed": 0.52}, {"member": "In:Ga:Zn = 1:2:1, cooled at 10 K/ps", "note": "Over 8 of 8 sites, with a standard error of about 0.12. Hops were searched at 8 sites, which lets a form settle lower.", "r²SCAN": -0.13, "HSE06": 0.06, "DD-PBE0": -0.42, "HISS": -0.46, "HSE06, relaxed": 0.01}], "agreement": {"margin": 0.17, "all methods": {"on_each_member's_sign": {"agree": 0, "disagree": 0, "too_close_to_tell": 2}, "on_each_pair's_order": {"agree": 1, "disagree": 0}}, "HSE06 against r²SCAN": {"on_each_member's_sign": {"agree": 1, "disagree": 0, "too_close_to_tell": 1}, "on_each_pair's_order": {"agree": 1, "disagree": 0}, "mean_difference": 0.22, "mean_absolute_difference_as_percent_of_the_mean_size": 100.0, "mean_absolute_difference_in_changes_between_members_as_percent_of_their_mean_size": 13.6}, "DD-PBE0 against r²SCAN": {"on_each_member's_sign": {"agree": 0, "disagree": 0, "too_close_to_tell": 2}, "on_each_pair's_order": {"agree": 1, "disagree": 0}, "mean_difference": -0.25, "mean_absolute_difference_as_percent_of_the_mean_size": 113.6, "mean_absolute_difference_in_changes_between_members_as_percent_of_their_mean_size": 18.2}, "HISS against r²SCAN": {"on_each_member's_sign": {"agree": 0, "disagree": 0, "too_close_to_tell": 2}, "on_each_pair's_order": {"agree": 1, "disagree": 0}, "mean_difference": -0.3, "mean_absolute_difference_as_percent_of_the_mean_size": 136.4, "mean_absolute_difference_in_changes_between_members_as_percent_of_their_mean_size": 13.6}, "HSE06, relaxed against r²SCAN": {"on_each_member's_sign": {"agree": 1, "disagree": 0, "too_close_to_tell": 1}, "on_each_pair's_order": {"agree": 1, "disagree": 0}, "mean_difference": 0.175, "mean_absolute_difference_as_percent_of_the_mean_size": 79.5, "mean_absolute_difference_in_changes_between_members_as_percent_of_their_mean_size": 15.9}}}, {"quantity": "the mean over sites of the formation energy at charge −2, in eV", "methods_and_checks": ["Plane-wave PAW DFT in our DFT code, in periodic amorphous cells of about 72 metal atoms that a learned potential quenched and r²SCAN relaxed. r²SCAN found the structures, and the hybrids are single points there. DD-PBE0 has 1/ε∞ of exact exchange, and HISS is a double range-separated hybrid. Each site is an O that was chosen beside its cell's widest void. \"HSE06, relaxed\" is no single point, but has each structure converged again in HSE06. At each charge DFT relaxed starting structures about the site. Where a first round of those gave a form of the wanted sort, with an even number of electrons, a learned potential proposed more. The lowest form of that sort was taken, which needn't be the lowest in the cell. Where hops were searched, it then settled, step by step, into any lower minimum that it reaches with its charge kept, either over less than 0.2 eV or, if that minimum is no hop away, by a way no higher than its lowest hop. The film wasn't annealed about it. The two added O stay bonded: as a molecule at 0, a superoxide at −1 and a peroxide at −2. Unlike other even forms, the molecule was relaxed with spin, as a triplet, and has to keep at least 1.4 of its spin of 2 on its own atoms. Two separate added O may lie lower, and so may the charge −4, as two oxide ions. The first starts lay within about 3.5 Å of the chosen O, and were followed wherever they relaxed to. No dispersion correction was added, which would lower a molecule's energy in the film. Its turning and rattling are treated as harmonic vibrations, which is crude in a wide void. A formation energy has the Fermi level at the same method's conduction edge, counts O from ½O₂ at rest, and has Kumagai and Oba's correction for a charge's images. A level (q/q′) is the Fermi level at which those charges' lowest forms tie. Unless they say otherwise, levels are counted from the same method's conduction edge in the perfect cell, with its atoms at rest, so a positive one is in the band. The valence edge is that cell's highest filled level, and a level under it means that the holes would rather be in the band. Two charges' forms may lie at different places, and what is calculated from both then includes the energy of that move. A site that has no such form, as one that traps nothing, has no value. Two sites that lead to one form count once. The methods share their sites, so they can agree on a difference that is only the sites' scatter. At 30 sites of ten such defects in three compositions, r²SCAN's search was repeated with up to twice the starts and other random shakes. Of their 55 forms, 51 kept their energy within 0.05 eV. The other four differed by 0.3 to 0.5 eV (20 to 35% of r²SCAN's mean gap), two each way, so a search can miss a lower form. In cells four times as large, relaxed again in r²SCAN at the lower cutoff and with no new search, 55 formation energies moved by 0.13 eV, and 39 levels by 0.12 (root mean squares; both about 9% of that gap). Those of charged added O, of two holes and of two trapped electrons moved by up to 0.5. At the same structures, 16 r²SCAN levels differed in VASP by 0.04 eV, and 47 formation energies by 0.08 (root mean squares; 3 and 6% of that gap). From each method's conduction edge, 27 two-electron levels of added O, and of N, F or Cl in an O's place, lay on average 0.60 eV higher in r²SCAN than in the RPA with G₀W₀'s edge, and 0.42 higher in HSE06 (20 and 14% of G₀W₀'s gap). DD-PBE0's and HISS's differed from the RPA's by 2 and 4% of it (root mean squares). No energy or level of this defect in an amorphous film was compared with a measurement, so those and their trends with composition are unchecked. We found no sound measured energy of a peroxide of In, Ga or Zn. In crystals, the enthalpies of making Li₂O₂, SrO₂ and BaO₂ from their metals' oxides and O₂ were compared with measured ones, at 298 K and with r²SCAN's harmonic modes. HSE06's were too high by 0.29 eV for each added O (a root mean square; 49% of their size), which misses our bar of 0.2 eV, DD-PBE0's by 49%, HISS's by 41% and r²SCAN's by 27%. HSE06's changes between metals were off by 17% of the measured changes, within our bar of 50%. HSE06's gap of amorphous InGaZnO₄ is 21% under measured ones, and DD-PBE0's and HISS's are 8 to 9% over."], "members": [{"member": "In:Ga:Zn = 1:2:0, cooled at 10 K/ps", "note": "Over 8 of 8 sites, with a standard error of about 0.12. Hops were searched at 8 sites, which lets a form settle lower.", "r²SCAN": -0.13, "HSE06": -0.07, "DD-PBE0": -0.97, "HISS": -1.02, "HSE06, relaxed": -0.15}, {"member": "In:Ga:Zn = 1:2:1, cooled at 10 K/ps", "note": "Over 8 of 8 sites, with a standard error of about 0.15. Hops were searched at 8 sites, which lets a form settle lower.", "r²SCAN": -0.42, "HSE06": -0.41, "DD-PBE0": -1.34, "HISS": -1.38, "HSE06, relaxed": -0.5}], "agreement": {"margin": 0.21, "all methods": {"on_each_member's_sign": {"agree": 1, "disagree": 0, "too_close_to_tell": 1}, "on_each_pair's_order": {"agree": 1, "disagree": 0}}, "HSE06 against r²SCAN": {"on_each_member's_sign": {"agree": 1, "disagree": 0, "too_close_to_tell": 1}, "on_each_pair's_order": {"agree": 1, "disagree": 0}, "mean_difference": 0.035, "mean_absolute_difference_as_percent_of_the_mean_size": 12.7, "mean_absolute_difference_in_changes_between_members_as_percent_of_their_mean_size": 17.2}, "DD-PBE0 against r²SCAN": {"on_each_member's_sign": {"agree": 1, "disagree": 0, "too_close_to_tell": 1}, "on_each_pair's_order": {"agree": 1, "disagree": 0}, "mean_difference": -0.88, "mean_absolute_difference_as_percent_of_the_mean_size": 320.0, "mean_absolute_difference_in_changes_between_members_as_percent_of_their_mean_size": 27.6}, "HISS against r²SCAN": {"on_each_member's_sign": {"agree": 1, "disagree": 0, "too_close_to_tell": 1}, "on_each_pair's_order": {"agree": 1, "disagree": 0}, "mean_difference": -0.925, "mean_absolute_difference_as_percent_of_the_mean_size": 336.4, "mean_absolute_difference_in_changes_between_members_as_percent_of_their_mean_size": 24.1}, "HSE06, relaxed against r²SCAN": {"on_each_member's_sign": {"agree": 1, "disagree": 0, "too_close_to_tell": 1}, "on_each_pair's_order": {"agree": 1, "disagree": 0}, "mean_difference": -0.05, "mean_absolute_difference_as_percent_of_the_mean_size": 18.2, "mean_absolute_difference_in_changes_between_members_as_percent_of_their_mean_size": 20.7}}}]}